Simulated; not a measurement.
{"formula": "Ti3Pt4Bi2Sb2", "space_group": "I-42m", "property": "elastic stiffness", "method": {"name": "r²SCAN, from the stresses under strains of about 1% with the atoms relaxed, at 0 K", "program": "dft", "known_error": "In our tests of r²SCAN on semiconductors and insulators without moments, the bulk modulus was typically 6% from the measured one (167 crystals), and the shear modulus 4%, mostly too high (57)."}, "notes": ["The constants are the independent ones, in Voigt's notation, with x along a and y in the plane of a and b.", "The first three moduli are a polycrystal's, as Hill's means of Reuss's and Voigt's bounds, and they give the sound speeds and the Debye temperature. The hydrostatic bulk modulus is a single crystal's, in the limit of zero pressure. The minimum conductivity is Cahill's estimate of what vibrations alone would carry in the same solid fully disordered, at high temperature, and isn't the crystal's.", "An elastically stable crystal can still have unstable vibrations.", "The values leave out spin–orbit coupling."], "caution": "The crystal's structure or ground state is in some doubt; see the notes after the results.", "structure": {"cell": {"a": 6.258, "c": 12.417}, "sites": [["Ti", "2a", 0, 0, 0], ["Ti", "4d", 0, 0.5, 0.25], ["Pt", "8i", 0.2304, 0.2304, 0.1356], ["Bi", "4c", 0, 0.5, 0], ["Sb", "4e", 0, 0, 0.2688]], "relaxed_in": "r²SCAN", "starting_structure": "a calculated one from the Open Quantum Materials Database"}, "values": {"bulk_modulus_GPa": 124, "shear_modulus_GPa": 44.9, "young_modulus_GPa": 120, "poisson_ratio": 0.34, "elastically_stable": true, "elastic_constants_GPa": {"C11": 172, "C12": 104, "C13": 100, "C33": 166, "C44": 51.6, "C66": 59.0}, "density_g_per_cm3": 10.8, "hydrostatic_bulk_modulus_GPa": 124, "bulk_modulus_bounds_GPa": [124, 124], "shear_modulus_bounds_GPa": [43.7, 46.1], "universal_anisotropy_index": 0.27, "bulk_over_shear_modulus": 2.77, "young_moduli_along_x_y_z_GPa": [93.8, 93.8, 93.4], "linear_compressibilities_along_x_y_z_per_TPa": [2.56, 2.56, 2.93], "longitudinal_sound_speed_km_per_s": 4.12, "transverse_sound_speed_km_per_s": 2.04, "mean_sound_speed_km_per_s": 2.29, "debye_temperature_K": 243, "minimum_lattice_thermal_conductivity_W_per_m_K": 0.58}, "ground_state": {"method": "r²SCAN", "program": "dft", "energy_above_hull_meV_per_atom": 16, "magnetic_order": "none"}, "notes_on_the_results": {"notes": ["The remaining notes are on the crystal's structure and ground state.", "Without spin–orbit coupling, a narrow gap in r²SCAN of a compound of Sb, Te, Hg or Tl can be too wide as well as too narrow."]}, "run_times": {"this_property": ["r²SCAN relaxation in a fixed cell for the elastic constants, 5 runs (11 atoms, 245 k-points): from 10 s (1 step) to 45 s (4 steps) on 16 vCPUs (AMD EPYC), summing to 2.7 min."]}}